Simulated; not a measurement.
{"subject": "Segregation of Sn to the coincidence interface of Ru(0001) with Al-terminated α-Al2O3(0001)", "series": ["Guests at the coincidence interface of Ru(0001) with Al-terminated α-Al2O3(0001), in which the guest changes", "Sn at the interfaces of Ru (hcp), in which the other material or the faces that meet changes"], "method": "Plane-wave PAW r²SCAN, at a cutoff of 540 eV, with no spin–orbit coupling, zero-point energy or entropy. The periodic cell has 164 sites and one guest for every 0.76 nm² of the interface, 9.4 Å from its images. Its size is fixed, and its second interface, whose atoms are held, is 14.9 Å away across the Ru. The learned potential PET-MAD proposed forms at the interface from 19 starts. r²SCAN relaxed 4 of those forms, mostly the likeliest to be lowest. The perfect crystal, in a cell of 96 sites, was searched likewise. The starts had the guest both on sites and in holes, and an atom that it replaces goes to the perfect crystal. A guest beside a vacancy wasn't tried, and a large one may lie lower there. Nor was it tried on the sites of the Al2O3 or inside that, where it may lie lower. Relaxations ran to 0.015 eV/Å, looser than the program's default, on 6 k-points with a Gaussian smearing of 0.25 eV. Each energy is a single point on 31 k-points, at a smearing of 0.15 eV, with a search for lower electronic states, extrapolated to no smearing. In those the program solves a few k-points and interpolates to the rest, which isn't its default, and the search's trials take a coarser mesh. The other cells' meshes are about as dense. The other methods are such single points on r²SCAN's lowest structures, scaled to their own volume of Ru: PBEsol (510 eV, lengths × 0.9954) and RPBE (510 eV, lengths × 1.0116). Neighbours are an element's atoms up to 1.25 times as far as its nearest. A segregation energy is a form's energy less that of the guest's lowest form in the perfect crystal, so a negative one means that the interface binds it. Whether the guest would dissolve or precipitate isn't tested.", "known_errors": "In our tests on 6 cases at interfaces, twice the area moved the lowest segregation energy by 0.04 eV on average (8% of the mean size, and at most 0.11 eV), and the change in the work of separation by 0.07 eV on average (8% of the mean size, and at most 0.18 eV). Harder searches on other potentials found a form over 0.05 eV lower, in the bulk or at the interface, in none of 20 random cases, and on the faces in 4 of 20. None of those tests had a compound wire or SiO2. ", "lab_check": "Too few measurements could be compared to pass or fail our segregation energies at interfaces. Against the only one, a loosely measured enthalpy at Al's interface with Al₂O₃, r²SCAN bound the guest too weakly, by 57% of the measured size.", "clean_interface": {"method": "r²SCAN", "surface_cells_of_wire_and_partner": [3, 1], "angle_between_their_shortest_lattice_vectors_deg": 30.0, "wire_strain_percent": 0, "partner_principal_strains_percent": [-1.6, -1.6], "wire_thickness_A": 14.9, "partner_thickness_A": 9.7, "wire_atoms_in_a_full_layer": 12, "wire_atoms_added_at_the_interface": 0, "wires_outer_layers": [{"atoms": 12, "spacing_from_the_partners_first_layer_A": 1.98}], "pairs_across_the_interface": {"Ru-Al": {"shortest_A": 2.57, "within_3.2_A": {"pairs_per_nm2": 15.8, "mean_A": 2.57}}, "Ru-O": {"shortest_A": 2.3, "within_2.54_A": {"pairs_per_nm2": 15.8, "mean_A": 2.3}}}, "work_of_separation_J_m2": 1.55, "work_of_parting_one_layer_within_the_wire_J_m2": 6.49, "found_by": "learned potentials' searches over translations and the number of the wire's atoms, with the lowest forms relaxed in r²SCAN. The orientation and termination were chosen, and the interface was kept sharp.", "works_between_the_materials": "They're of this form in a slab with the oxide's far face bare, since a second interface raises them."}, "doubts": ["Some of these results are doubtful; see the notes after them."], "in_the_perfect_crystal": [{"form": "in place of Ru", "r²SCAN": {"site_without_the_guest": {"neighbours": "12 Ru at a mean 2.67 Å", "Voronoi_volume_A3": 13.5}, "guest_to_neighbours_A": {"Ru": [2.72, 2.72, 2.72, 2.72, 2.72, 2.72, 2.76, 2.76, 2.76, 2.76, 2.76, 2.77]}, "guest_Voronoi_volume_A3": 14.5, "largest_move_of_the_host_A": 0.08, "guest_Bader_charge_e": 0.65}}], "at_the_interface": [{"form": "in place of Ru, 3.0 Å from the plane", "such_places_per_nm2": 5.26, "r²SCAN": {"site_without_the_guest": {"neighbours": "12 Ru at a mean 2.66 Å", "Voronoi_volume_A3": 13.4}, "guest_to_neighbours_A": {"Ru": [2.68, 2.68, 2.68, 2.76, 2.76, 2.76, 2.76, 2.76, 2.76, 2.77, 2.77, 2.78]}, "guest_Voronoi_volume_A3": 14.6, "largest_move_of_the_host_A": 0.13, "guest_Bader_charge_e": 0.73, "segregation_energy_eV": -0.03}}, {"form": "in place of Ru, 3.0 Å from the plane", "such_places_per_nm2": 5.26, "r²SCAN": {"site_without_the_guest": {"neighbours": "12 Ru at a mean 2.65 Å", "Voronoi_volume_A3": 13.2}, "guest_to_neighbours_A": {"Ru": [2.66, 2.66, 2.66, 2.72, 2.72, 2.72, 2.75, 2.75, 2.75, 2.75, 2.75, 2.75]}, "guest_Voronoi_volume_A3": 14.2, "largest_move_of_the_host_A": 0.11, "guest_Bader_charge_e": 0.75, "segregation_energy_eV": 0.26}}, {"form": "in place of Ru, 3.0 Å from the plane", "such_places_per_nm2": 5.26, "r²SCAN": {"site_without_the_guest": {"neighbours": "12 Ru at a mean 2.65 Å", "Voronoi_volume_A3": 13.2}, "guest_to_neighbours_A": {"Ru": [2.66, 2.66, 2.66, 2.73, 2.73, 2.73, 2.75, 2.75, 2.75, 2.75, 2.75, 2.75]}, "guest_Voronoi_volume_A3": 14.2, "largest_move_of_the_host_A": 0.11, "guest_Bader_charge_e": 0.74, "segregation_energy_eV": 0.31}}], "lowest_form": {"segregation_energy_eV": {"r²SCAN": -0.03, "PBEsol": 0.02, "RPBE": 0.05}, "agreement": "In r²SCAN, PBEsol and RPBE the value is within 0.05 eV of zero."}, "cohesion": {"method": "The cell is parted between its two materials by 13 Å of vacuum, with a dipole correction, and relaxed. The change in the work of separation is the guest's energy on the faces less that in its lowest form at the interface (Rice and Wang's measure), so a positive one strengthens it and a negative one embrittles it. This is ideal brittle parting, with no plasticity, and it matters only as far as the guest gathers there. r²SCAN relaxed 3 of the potential's forms on the faces. The two materials stay joined at the cell's second interface.", "lab_check": "This sort missed its lab check, of the sign of a guest's effect on adhesion. With the guest in the lowest form that counted on either face, r²SCAN (in some cases r²SCAN+rVV10) had the right sign in 12 of 13 cases where it lowers a measured adhesion, and in 6 of 11 where it raises one (3 of 11 before we found values on oxides' faces unsound, and stopped counting them). With the guest kept on the wire's face those were 9 of 13 and 9 of 11. Most of the measurements are loose, and a bare face can be far more reactive than a real one.", "with_the_guest_on_the_face_of_the_wire": {"form": "in place of Ru, 0.5 Å beyond the outermost plane of the face of Ru", "r²SCAN": {"site_without_the_guest": {"neighbours": "9 Ru at a mean 2.66 Å"}, "guest_off_that_site_A": 0.48, "guest_to_neighbours_A": {"Ru": [2.81, 2.81, 2.81, 2.81, 2.81, 2.81, 2.99, 2.99, 3.0]}, "largest_move_of_the_host_A": 0.08, "guest_Bader_charge_e": 0.33, "change_in_work_function_eV": -0.07, "segregation_energy_eV": -2.51}, "change_in_work_of_separation_eV_per_guest": {"r²SCAN": -2.49, "PBEsol": -2.61, "RPBE": -2.4}, "at_this_coverage": {"r²SCAN": {"J_m2": -0.52, "percent_of_the_clean_work": -33.9}}, "agreement": "The methods agree on the sign. In r²SCAN, PBEsol and RPBE it lowers the work of this parting, which may not be the easiest. They span 0.21 eV, or 8% of the largest."}, "with_the_guest_on_the_face_of_the_other_material": "No value is given. In this cell a guest there can trade electrons with the wire, through the second interface, which it couldn't once they were parted. "}, "structure": {"about": "The lowest form at the interface, relaxed in r²SCAN, in Å, from the guest outwards. The interface is normal to z.", "cell": [[8.113, 4.684, 0.0], [-8.113, 4.684, 0.0], [0.0, 0.0, 24.559]], "atoms": "Sn 0.00 0.00 0.00; Ru -1.50 -0.86 2.05; Ru 0.00 1.73 2.05; Ru 1.50 -0.87 2.05; Ru -1.37 -2.39 -0.09; Ru -1.39 2.38 -0.09; Ru 1.37 -2.39 -0.09; Ru -2.75 0.01 -0.10; Ru 2.75 0.01 -0.09; Ru 1.39 2.38 -0.09; Ru 0.00 1.58 -2.28; Ru 1.36 -0.79 -2.28; Ru -1.37 -0.79 -2.28; Ru 2.63 1.52 1.97; Ru -2.63 1.52 1.97; Ru 0.00 -3.04 1.97; Ru 2.71 1.56 -2.24; Ru -2.71 1.57 -2.24; Ru 0.00 -3.13 -2.24; Al 0.00 0.00 3.90; Ru 0.00 0.00 -4.35; Ru -4.06 -0.72 1.96; Ru 4.07 -0.72 1.96; O 0.04 1.68 4.29; O -1.47 -0.81 4.29; O 1.44 -0.87 4.29; Ru -4.06 2.34 -0.08; Ru 4.06 2.34 -0.08; Ru 0.00 -4.68 -0.08; Ru 4.06 -0.79 -2.24; Ru -4.06 -0.79 -2.24; Ru 1.36 2.35 -4.38; Ru 1.36 -2.35 -4.38; Ru -2.71 0.00 -4.38; Ru 2.71 0.00 -4.38; Ru -1.36 2.35 -4.39; Ru -1.36 -2.35 -4.38; O -2.61 1.47 4.27; O 2.57 1.52 4.27; O 0.03 -2.99 4.27; Ru -5.41 0.00 -0.09; Ru 5.41 0.00 -0.10; O -4.02 -0.66 4.27; O 1.44 3.81 4.27; O 2.58 -3.16 4.27; Al -1.35 2.34 5.26; Al -1.35 -2.34 5.26; Al 2.70 0.00 5.26; O 4.09 -0.66 4.27; Ru 5.45 1.52 1.96; Ru -5.46 1.53 1.96; Ru 5.40 1.56 -2.24; Ru -5.40 1.56 -2.24; Al -4.05 2.34 3.96; Al 4.05 2.34 3.96; Al 0.00 -4.68 3.96; Al -2.70 0.00 5.53; Al 1.35 2.34 5.53; Al 1.35 -2.34 5.53; Ru -4.06 2.34 -4.38; Ru 4.06 2.34 -4.38; Ru 0.00 -4.68 -4.38; O -1.34 0.88 6.44; O 1.44 0.72 6.44; O -0.09 -1.61 6.44; Ru 0.00 1.56 -6.51; Ru -1.35 -0.78 -6.51; Ru 1.35 -0.78 -6.51; Ru 5.41 0.00 -4.38; Ru -5.41 0.00 -4.38; Ru 6.71 -0.80 1.96; Ru -6.71 -0.81 1.96; O 5.50 1.47 4.27; O -0.09 3.08 6.43; O -2.63 -1.62 6.43; O 2.72 -1.47 6.43; Ru 6.76 -0.77 -2.24; Ru -6.77 -0.77 -2.24; Ru 2.70 1.56 -6.51; Ru -2.70 1.56 -6.51; Ru 0.00 -3.12 -6.51; Al 0.00 0.00 7.37; Al -5.41 0.00 5.26; O -2.63 3.06 6.42; O -1.34 -3.81 6.42; O 3.97 0.74 6.42; O -4.14 0.74 6.42; Ru 1.35 3.90 -6.52; Ru 2.70 -3.12 -6.52; Ru 4.06 -0.78 -6.52; Ru -4.06 -0.78 -6.52; Al 5.41 0.00 5.52; O 6.64 -0.82 4.27; Al -1.35 2.34 7.87; Al 2.70 0.00 7.87; Al -1.35 -2.34 7.87; O -5.40 -1.47 6.42; Ru 5.41 1.56 -6.52; Ru 0.00 0.00 -8.63; Al 0.00 4.68 7.38; Al 4.06 -2.34 7.38; Al 4.06 2.34 7.38; O 0.02 1.45 8.63; O -1.27 -0.71 8.63; O 1.25 -0.75 8.63; Ru -2.70 0.00 -8.63; Ru 1.35 2.34 -8.63; Ru 1.35 -2.34 -8.63; Ru -1.35 -2.34 -8.67; Ru -1.35 2.34 -8.67; Ru 2.70 0.00 -8.67; O -2.81 1.60 8.63; O 2.79 1.64 8.63; O 0.02 -3.24 8.63; O -6.68 0.72 6.42; Ru 6.76 -0.78 -6.52; Al -5.41 0.00 7.87; O 1.25 3.94 8.63; O -4.03 -0.89 8.63; O 2.79 -3.05 8.63; O 4.08 -0.89 8.63; Ru -4.05 2.34 -8.64; Ru 0.00 -4.68 -8.64; Ru 4.06 2.34 -8.64; Al 0.00 0.00 9.95; Al -2.70 0.00 9.70; Al 1.35 2.34 9.70; Al 1.35 -2.34 9.70; Ru 5.41 0.00 -8.63; Ru -5.41 0.00 -8.66; O 5.30 1.60 8.63; Ru 0.01 1.56 -10.69; Ru -1.35 -0.77 -10.69; Ru 1.35 -0.79 -10.69; O -1.39 0.72 10.79; O 1.32 0.84 10.79; O 0.07 -1.57 10.79; Al 0.00 4.68 9.95; Al -4.06 2.34 9.95; Al 4.06 2.34 9.95; O 6.84 -0.71 8.63; Al 5.41 0.00 9.70; Ru -2.71 1.56 -10.69; Ru 2.70 1.57 -10.69; Ru 0.01 -3.13 -10.69; O 0.07 3.12 10.79; O -2.73 -1.50 10.79; O 2.66 -1.62 10.79; Ru 1.35 3.90 -10.69; Ru -4.05 -0.78 -10.69; Ru 2.70 -3.12 -10.69; Ru 4.06 -0.78 -10.69; O -3.99 0.77 10.79; O 2.66 3.07 10.79; O 1.32 -3.84 10.79; O 4.12 0.77 10.79; Al -1.35 2.34 11.41; Al -1.35 -2.34 11.41; Al 2.70 0.00 11.41; Ru 5.40 1.56 -10.69; O 5.38 -1.50 10.79; Al -5.41 0.00 11.41; Ru 6.76 -0.77 -10.69; O 6.72 0.72 10.79"}, "notes_on_the_results": {"doubts": ["Some forms at the interface were set aside, since their host stayed below the clean cell's energy without the guest. So that cell isn't its own lowest form.", "A form at the interface that relaxed about 1.1 eV lower isn't counted, since in it the host took a lower form of its own, whose gain isn't in that figure."]}, "run_times": ["relaxations with the learned potential PET-MAD, which propose the guest's sites, 3 runs (96 to 164 atoms): 149 to 299 s each on 16 vCPUs (AMD EPYC, Intel Xeon).", "r²SCAN relaxation, 11 runs (96 to 164 atoms): 108 to 2,845 s each on 8 vCPUs (AMD EPYC, Intel Xeon).", "r²SCAN single point, with a search for lower electronic states, in the DFT code, 6 runs (96 to 164 atoms): 428 to 1,351 s each on 16 vCPUs (AMD EPYC, Intel Xeon).", "PBEsol stresses of the perfect crystal, for its lattice, in the DFT code (2 atoms): 13 s on 16 vCPUs (AMD EPYC).", "PBEsol single point, with a search for lower electronic states, in the DFT code, 2 runs (96 atoms): 361 to 1,358 s each on 8 vCPUs (AMD EPYC, Intel Xeon).", "RPBE stresses of the perfect crystal, for its lattice, in the DFT code (2 atoms): 13 s on 16 vCPUs (AMD EPYC).", "RPBE single point, with a search for lower electronic states, in the DFT code, 2 runs (96 atoms): 391 to 566 s each on 8 vCPUs (AMD EPYC, Intel Xeon).", "PBEsol single point, with a search for lower electronic states, in the DFT code (164 atoms): 1,228 s on 16 vCPUs (Intel Xeon).", "PBEsol single point, with a search for lower electronic states, in the DFT code, 2 runs (164 atoms): 27 to 37 s each on one H200.", "RPBE single point, with a search for lower electronic states, in the DFT code (164 atoms): 431 s on 16 vCPUs (AMD EPYC).", "RPBE single point, with a search for lower electronic states, in the DFT code, 2 runs (164 atoms): 28 to 42 s each on one H200.", "r²SCAN relaxation (164 atoms): 19 s on one H200.", "r²SCAN relaxation, 4 runs (164 to 165 atoms): 363 to 842 s each on 16 vCPUs (AMD EPYC, Intel Xeon).", "r²SCAN single point, with a search for lower electronic states, in the DFT code (164 atoms): 70 s on one H200.", "r²SCAN single point, with a search for lower electronic states, in the DFT code, in which at least one calculation stopped for want of memory, 2 runs: 231 to 252 s each on 16 vCPUs (AMD EPYC 9755).", "r²SCAN single point, with a search for lower electronic states, in the DFT code, 2 runs (164 atoms): 79 to 82 s each on one H100.", "PBEsol single point, with a search for lower electronic states, in the DFT code, 2 runs (164 atoms): 40 to 42 s each on one H100.", "RPBE single point, with a search for lower electronic states, in the DFT code, 2 runs (164 atoms): 42 to 45 s each on one H100."]}